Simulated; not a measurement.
{"formula": "Cu3TaS4", "space_group": "P-43m", "property": "point defect", "of": {"defect": "Ti on Ta's site"}, "method": {"name": "r²SCAN supercell at one k-point, searched from several starting structures in PBEsol, corrected for its size, and set against HSE06's band edges", "program": "VASP 6.6.1, with our DFT code for the band edges and the permittivity, and pydefect 0.10.1 for the correction", "known_error": "Twenty-four acceptors' levels were 0.26 eV from measured ones on average, and mostly too deep; formation energies were 0.5 eV off for Schottky and Frenkel pairs, nearly all in halides, and a like calculation of neutral oxygen vacancies was 0.8 eV off."}, "notes": ["Where Ti has a partly filled d or f shell, its levels are less sure, since r²SCAN misplaces such a shell.", "Each charge's spin was chosen at a k-point that splits degenerate levels, and in PBEsol unless another came close there, so a higher one may be the true one. Only the nearest neighbours are listed, so longer bonds may be left out. HSE06 often makes so wide a gap too narrow, by a few tenths of an eV or, in the widest, by over 2 eV, so levels may lie further from one edge or both than is given, and one just inside the true gap may be missed. The edges' error also passes into the formation energies of charged states, and of those with a shallow or localised carrier.", "The remaining notes are on the crystal's structure and ground state.", "r²SCAN puts Cu's and Ag's filled d levels too high, so such a compound's gap is typically 0.6 to 1.1 eV too narrow, and can close."], "caution": "Some of these results are doubtful; see the notes after them.", "structure": {"cell": {"a": 5.493}, "sites": [["Cu", "3c", 0, 0.5, 0.5], ["Ta", "1b", 0.5, 0.5, 0.5], ["S", "4e", 0.2576, 0.2576, 0.2576]], "relaxed_in": "r²SCAN", "starting_structure": "a calculated one from the Materials Project"}, "values": {"host_band_gap_eV": 2.92, "stable_charges": [1, -1], "further_charges_may_be_stable": true, "transition_levels": [{"charges": "+1/-1", "above_valence_band_eV": null, "below_conduction_band_eV": null}], "formation_energy_with_fermi_level_at_valence_band_top_eV": {"+1": null, "0": 0.82, "-1": 1.14}, "formation_energy_with_fermi_level_in_mid_gap_eV": -0.32, "growth_for_these_energies": {"favours_the_defect": "most", "chemical_potentials_from_elements_at_0_K_eV": {"Ti": -4.28, "Ta": -3.94}, "in_equilibrium_with": ["solid Cu₄TiS₄ from the Materials Project", "solid CuTi₂S₄ from the Materials Project", "solid CuS from the Materials Project"]}, "unpaired_electrons": {"+1": 2, "-1": 0}}, "ground_state": {"method": "r²SCAN", "program": "our DFT code", "energy_above_hull_meV_per_atom": 0, "magnetic_order": "none"}, "notes_on_the_results": {"notes": ["Charges from +3 to −1 were calculated, in a supercell of 48 atoms whose images lie 9.5 Å apart. There, at one mean-value k-point, away from Γ, VASP relaxed 15 defect structures with PBEsol, and then, with r²SCAN, the best at each charge that the defect held. A relaxation stops, often at its first step in the second functional, once it is predicted to gain under 4 meV more in the first or 8 meV in the second, and that gain is counted. One that runs out of steps may have up to 50 meV left. The size correction (after Kumagai and Oba) uses a static permittivity of 6.1.", "Aligned by the mean electrostatic potential, HSE06's valence-band top lies 0.64 eV below r²SCAN's, and its conduction-band bottom 0.18 eV above r²SCAN's, whose gap is 2.10 eV with the supercell's settings. These values leave out spin–orbit coupling, which narrows the ground state's gap by 0.05 eV. Unless it is said below, a deep level stays put while those edges move, so its depth changes by that edge's shift.", "At a charge of +1 the hole has a wide orbital made of the band's own states, so that hole's energy is counted from the valence-band top, and moves with it from r²SCAN to HSE06. It isn't clear whether one of its orbitals shifts with a band edge from r²SCAN to HSE06, which leaves its donor level (between 2.57 and 2.92 eV below the conduction-band bottom) unsettled.", "At a charge of −1, it has 4 S at 2.28 Å and 6 Cu at 2.72 Å, where Ta had 4 S at 2.31 Å and 6 Cu at 2.75 Å. At a charge of +1, with two unpaired electrons, it has 4 S at 2.27 Å and 6 Cu at 2.73 Å, where Ta had 4 S at 2.31 Å and 6 Cu at 2.75 Å.", "The following capture's numbers are only for information, and aren't settled, since its level may in truth be shallow. At a charge of 0 the defect can capture an electron from the conduction-band bottom, which frees 2.61 eV. The atoms then move, by 0.4 amu^½ Å in mass-weighted distance, and give 0.03 eV to phonons, so the emission peaks at 2.58 eV. They relax too little within the cell for the phonons' energy to be told from noise, but by a classical estimate the band is 0.09 eV wide at half its height at 300 K. As it came, that energy is 31 meV, for a Huang–Rhys factor of 0.9, which is only for information. The two states' parabolas cross 57.6 eV up, which is the classical barrier to capture without light. Any error in HSE06's gap passes into these energies. This capture is at the level (0/−1), 0.31 eV above the valence-band top and 2.61 eV below the conduction-band bottom. That isn't among the levels above, since the state at a charge of 0 misses being stable by 0.04 eV where it comes nearest. In that state, with one unpaired electron, it has 4 S at 2.27 Å and 6 Cu at 2.72 Å, where Ta had 4 S at 2.31 Å and 6 Cu at 2.75 Å.", "These numbers aren't settled, and are only for information. With the Fermi level at the valence-band top, the formation energy came out at 0.44 eV at a charge of +1. Counted from the valence-band top, the runs put the level (+1/−1) at 0.35 eV.", "With the Fermi level less than 1.78 eV below the conduction-band bottom its energy is below zero, so it would form until it had pushed the Fermi level back."]}, "run_times": {"this_property": ["Our DFT code, r²SCAN single point (8 atoms, 54 k-points): 5 s on 4 vCPUs (AMD EPYC 9R45).", "Our DFT code, HSE06 single point with band energies (8 atoms, 54 k-points, bands at 4 k-points): 18 s on 16 vCPUs (AMD EPYC).", "Our DFT code, r²SCAN single point with band energies (8 atoms, 108 k-points, bands at 4 k-points): 3 s on 4 vCPUs (AMD EPYC).", "Our DFT code, r²SCAN DFPT Γ-point phonons, permittivity and Born charges with their ground state (8 atoms, 5×5×5 k-mesh, further k-points of its own for the field's response): 19 s on 16 vCPUs (AMD EPYC).", "pydefect, finite-size charge corrections, 19 runs: 2 to 3 s each on 4 vCPUs, summing to 39 s.", "Its runs, timed or not, include those on the perfect crystal, and any on an element, but not those behind its hull of competing phases."]}}